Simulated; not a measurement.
{"formula": "Li5NBr2", "space_group": "Immm", "property": "refractive index and optical absorption", "method": {"name": "r²SCAN by independent particles, moved to HSE06's gap, without excitons, local fields, phonons or spin–orbit coupling", "program": "dft", "known_error": "In our tests on 54 crystals with direct gaps over 1.2 eV, it missed the refractive index measured below the gap by 3% on average, while Abbe numbers were about a quarter too high, and absorption near the edge was often only half the measured."}, "notes": ["The onsets share the error of HSE06's gap. In our tests on 150 semiconductors to which it gave 1 to 4 eV, HSE06 missed the measured gap by 0.3 eV on average, and was up to about 1 eV too narrow in ionic ones.", "The remaining notes are on the crystal's structure and ground state.", "The gap in r²SCAN is typically 20 to 30% too narrow, by our tests."], "structure": {"cell": {"a": 3.891, "b": 6.02, "c": 11.733}, "sites": [["Li", "2a", 0, 0, 0], ["Li", "8l", 0, 0.2836, 0.3807], ["N", "2b", 0, 0.5, 0.5], ["Br", "4j", 0.5, 0, 0.3259]], "relaxed_in": "r²SCAN", "starting_structure": "a calculated one from the Materials Project"}, "values": {"refractive_index_at_long_wavelengths": 1.84, "electronic_permittivity": 3.39, "refractive_index_at_589_nm": 1.91, "refractive_index_at_589_nm_by_polarisation": {"along a": 1.9, "along b": 1.93, "along c": 1.9}, "birefringence_at_long_wavelengths": 0.025, "birefringence_at_589_nm": 0.027, "abbe_number": 17, "onset_of_direct_absorption_at_1_per_μm_eV": 3.62, "onset_above_band_gap_eV": 0.29, "onset_of_direct_absorption_at_10_per_μm_eV": 4.15, "direct_absorption_at_589_nm_per_μm": 0, "efficiency_of_an_ideal_solar_cell_0.5_μm_thick_by_direct_absorption_percent": 0.9}, "ground_state": {"method": "r²SCAN", "program": "dft", "energy_above_hull_meV_per_atom": 0, "magnetic_order": "none"}, "notes_on_the_results": {"notes": ["Every transition is moved up by 0.59 eV, which makes the least direct gap 3.49 eV, as in HSE06. The band gap in HSE06 is 3.33 eV, and without phonons nothing is absorbed between the two.", "The transition across r²SCAN's least direct gap, at Γ, is weak: its Kane energy 2|p|²/m is 0.90 eV, as a mean over polarisations (2.7 along a, 0.00 along b and 0.00 along c). The first transition at that point whose mean Kane energy is 1 eV or more lies 0.18 eV higher.", "Some polarisation reaches 1 per μm at 3.51 eV, and at 3.72 eV all of them do, a spread of 0.21 eV. By axis, it is first reached at 3.51 eV along a, 3.66 eV along b and 3.72 eV along c.", "Up to 10 eV, the mean ε₂, smoothed, has peaks of 3.7 at 5.2 eV and 4.3 at 8.4 eV.", "The remaining notes are on the crystal's structure and ground state.", "An estimate puts this formula's other structure higher. It rests on a stored DFT result in the DFT code's r²SCAN+rVV10, shifted by a fit to the scale of the DFT code's r²SCAN. Only the shift depends on a structure that a learned potential relaxed."]}, "run_times": {"this_property": ["HSE06 single point with band energies (8 atoms, 72 k-points, bands at 2 k-points): 7 s on 16 vCPUs (AMD EPYC).", "r²SCAN single point with independent-particle optics, 2 runs (8 atoms, 128 k-points): 5 s (1 k-point for the optics, 15 empty bands) and 32 s (29 empty bands) on 4 vCPUs (AMD EPYC).", "Together these used 4.3 vCPU-minutes."]}}